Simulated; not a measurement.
{"fragment": "N", "formula": "N", "covered_by": "CH2CHCHCH2*, 2 in the cell, or 2.0 a nm²", "face": "Ru(0001)", "about": "Part of a network of reactions for the thermal atomic layer deposition of Ru on itself. The slab was cut from the crystal at rev-vdW-DF2's lattice (a = 2.711, c = 4.276 Å), and is 6.4 Å thick, with its lowest 50% of atoms held. In rev-vdW-DF2's tests of this slab with Cl, CO and an adatom, a finer k-mesh than the energies' moved an energy of adsorption by up to 0.01 eV (0.5%), a wider cell (where the site was the same) by 0.01 eV (0.6%), and more held layers by 0.07 eV (3.3%), where the percentages are of those energies' mean size.", "method": "Plane-wave PAW DFT in our DFT code. rev-vdW-DF2 made the structures and vibrations, from starts that learned potentials proposed, and r²SCAN+rVV10, optB88-vdW and RPBE are single points on those structures. optB88-vdW is close kin to rev-vdW-DF2, so their agreement shows little. RPBE has no dispersion, so it binds large fragments too weakly, to the slab and to each other. A star marks what is adsorbed. Energies are electronic, with no zero-point energy unless they say so. PET-MAD ran with D3 dispersion. The slab is Ru64, with its lowest 32 atoms held, in a cell of 1.02 nm² by 22.5 Å, with a dipole correction. Its k-mesh is 2×2 shifted for structures and 3×3 shifted for energies, which are extrapolated from a Gaussian smearing of 0.2 eV. Each energy had a search for lower electronic states. rev-vdW-DF2's also tested for a magnet, and the other methods have spin only where it found one. In a bond or a structure the slab's atoms are marked (s) and the layer's (l), and z is from the slab's highest atom under the layer alone. Atoms count as bonded within 1.22 times the sum of their covalent radii plus 0.1 Å, and hollows of different stacking aren't told apart. Wavenumbers are with the slab held still, so by the reduced mass the stretch of a bond to one of its atoms is too low, by up to about half where that atom is much the lighter. The layer is held still too, so the stretch of a heavy atom's bond to one of its light atoms can be several times too low. The layer's copies are spectators, and whatever the equation names is added to them. Every structure has that same count, which stay whole on the slab but are arranged anew, and its energy is taken against the layer alone, as its own search arranged it, which needn't be the lowest way. What is added can squeeze the spectators into the rest of a small cell, which can cost more than on a wide face at this coverage. Only a metal atom that is added, bare or in a complex, may bond to spectators, and not if one of its ligands is their like. Any other bond to one counts as another species, and so as another step. Whether such a layer would form, or last at a process's temperature, isn't tested here.", "the_layer_alone_in_rev-vdW-DF2": {"copies_by_their_bonds": {"C to 1 Ru (×2); C to 2 Ru; C to 3 Ru": 2}}, "known_errors": ["Against 9 binding energies of H, O and small molecules on Ru, Rh and Ir, derived from measurements, the mean absolute error was 0.33 eV (29% of the mean size) in rev-vdW-DF2, 0.49 (43%) in r²SCAN+rVV10, 0.33 (29%) in optB88-vdW and 0.29 (25%) in RPBE. In rev-vdW-DF2, all of them were too strong. RPBE's error is mostly that of NH₃ and two alkanes, which it binds too weakly or not at all. In rev-vdW-DF2, 7 differences between them of over 0.2 eV (0.61 on average) were 25% off, and 100% had the right sign. So rev-vdW-DF2 missed our pass mark (0.2 eV and 25%, with differences under 50% off and 85% right in sign). Trends between faces are barely tested. No measured case had a halogen, a precursor or a large ligand, or was on Mo or a compound.", "That check is of clean faces. Among spectators only two values were checked, water's binding among O on Ru and CO's barrier to burning among O on Rh (with 0.44 of a layer, against the measured 0.5), and the mean absolute error was 0.18 eV (20% of the mean size) in rev-vdW-DF2, 0.33 (37%) in r²SCAN+rVV10, 0.18 (21%) in optB88-vdW and 0.27 (30%) in RPBE. These are too few for a pass.", "A lower arrangement may exist. A fragment that is no step's reactant has seldom had such a start.", "Of 161 random states and tops on covered faces, a search twice as long from another seed found one lower by over 0.1 eV for 29 (18%), by 1.12 eV at most, and only a higher one for 25. It found one for 1 of the 2 that had none.", "In 14 random cases with no spin in the narrower cells, VASP's r²SCAN+rVV10 gave the saddles' heights over their two ends within 0.008 eV of this program's on average (1.0% of their mean size), and 0.04 eV at worst."], "search": "The learned potential PET-MAD relaxed 72 starts, and then 32 changes to the lowest. Some were set aside, as a spectator broke up (8 starts); it bonded to a spectator (4 starts). Another learned potential relaxed the lowest again. DFT relaxed 4 of the proposed structures.", "reaction": "NH3(g) → N* + 1.5 H2(g)", "its_energy_eV": {"covered": {"rev-vdW-DF2": -0.35, "r²SCAN+rVV10": -0.32, "optB88-vdW": -0.38, "RPBE": 0.12, "range": "0.50 eV, 171% of their mean size (0.06 eV without RPBE)", "signs": "differ, but only by RPBE's"}, "clean": {"rev-vdW-DF2": -0.37, "r²SCAN+rVV10": -0.38, "optB88-vdW": -0.38, "RPBE": 0.05}}, "rise_from_the_clean_face_eV": {"rev-vdW-DF2": 0.02, "r²SCAN+rVV10": 0.06, "optB88-vdW": 0.0, "RPBE": 0.07, "range": "0.07 eV, of values near zero (0.06 eV without RPBE)", "signs": "too near zero to tell"}, "in_rev-vdW-DF2": {"bonded": "N to 3 Ru", "bonded_on_the_clean_face": "N to 3 Ru", "bonds_to_the_slab_Å": {"N1–Ru(s)": [1.92, 1.92, 1.93]}, "bader_charge_e": -0.9, "work_function_eV": {"the_layer_alone": 3.98, "with_it": 4.07}, "wavenumbers_cm-1": "466 486 537", "to_the_nearest_spectators_Å": ["N1–H(l) 2.75", "N1–H(l) 2.84"], "structure_Å": "N1 0.00 0.00 1.01; Ru(s) -1.41 -0.81 -0.02; Ru(s) 1.43 -0.83 0.01; Ru(s) 0.02 1.63 0.00; H(l) -0.12 -2.26 2.57; H(l) -2.08 1.12 2.58"}, "run_times": ["a search for a fragment's layers with the learned potential PET-MAD (124 atoms): 1,649 s on 16 vCPUs (AMD EPYC).", "anneals by molecular dynamics, and relaxations with a learned potential, and not DFT (84 atoms): 85 s on one shared H100.", "relaxations with a learned potential, and not DFT, 2 runs (84 to 85 atoms): 1 to 3 s each on one shared H100.", "rev-vdW-DF2 relaxation of a slab in our DFT code, 8 runs (84 to 85 atoms): 66 to 135 s each on 16 vCPUs (AMD EPYC).", "rev-vdW-DF2 single point on a slab in our DFT code, with a search for lower electronic states, 4 runs (84 to 85 atoms): 41 to 842 s each on 16 vCPUs (AMD EPYC, Intel Xeon).", "a search for a fragment's poses with the learned potential PET-MAD (65 atoms): 30 s on 16 vCPUs (AMD EPYC).", "a search for a fragment's poses among spectators with the learned potential PET-MAD (85 atoms): 205 s on 16 vCPUs (Intel Xeon).", "r²SCAN+rVV10 single point on a slab in our DFT code, with a search for lower electronic states, 2 runs (84 to 85 atoms): 153 to 284 s each on 16 vCPUs (AMD EPYC, Intel Xeon).", "optB88-vdW single point on a slab in our DFT code, with a search for lower electronic states, 2 runs (84 to 85 atoms): 65 to 76 s each on 16 vCPUs (AMD EPYC, Intel Xeon).", "RPBE single point on a slab in our DFT code, with a search for lower electronic states, 2 runs (84 to 85 atoms): 63 to 71 s each on 16 vCPUs (Intel Xeon).", "rev-vdW-DF2 force constants of an adsorbate by finite differences in our DFT code (85 atoms): 84 s on 16 vCPUs (AMD EPYC)."]}